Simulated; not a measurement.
{"formula": "YVFe4", "space_group": "F-43m", "property": "Bader charges", "method": {"name": "r²SCAN, with Bader's analysis of the density", "program": "our DFT code", "known_error": "In our tests on over 100 crystals, our DFT code's and VASP's mean charges of an element differed by 0.01 e in the median, and by about 0.3 e at most, in perchlorates, where our DFT code's match a calculation with all the electrons."}, "notes": ["A Bader charge is not an oxidation state: in a salt it's usually smaller, and in an alloy it also counts how the atoms share the space.", "Our own script averages the atoms' charges, and gives any maximum of the density on a bond between two like atoms of a non-metal or metalloid to those atoms.", "Electrons between the atoms, as in an electride, count as an atom's unless the density has a maximum there.", "The remaining notes are on the crystal's structure and ground state.", "r²SCAN puts the magnetic metals Cr, Fe and Co too low in energy beside many of their compounds, so one that has been made can seem unstable, most of all where that element is among its competing phases.", "r²SCAN can give a metal moments that are too large, or that the real one lacks, and can choose the wrong order."], "values": {"mean_charges_e": {"Y": 1.48, "V": 0.64, "Fe": -0.53}, "mean_basin_volumes_Å3": {"Y": 14.0, "V": 14.1, "Fe": 15.2}}, "structure": {"cell": {"a": 7.087}, "sites": [["Y", "4a", 0, 0, 0], ["V", "4c", 0.25, 0.25, 0.25], ["Fe", "16e", 0.6242, 0.6242, 0.6242]], "relaxed_in": "r²SCAN", "starting_structure": "a calculated one from the Alexandria database"}, "ground_state": {"method": "r²SCAN", "program": "our DFT code", "energy_above_hull_meV_per_atom": 115, "magnetic_order": "ferrimagnetic"}, "run_times": {"this_property": ["Our DFT code, r²SCAN single point with Bader charges (6 atoms, 1,024 k-points, spin-polarised): 26 s on 4 vCPUs (AMD EPYC)."]}}